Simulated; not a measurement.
{"step": "the O vacancy + H₂ → 2 H on its cations", "site": "a vacancy of O", "place": "1.0 Å into the amorphous HfO₂ from interface 1, amorphous InGa₃Zn₂O₈ under amorphous HfO₂", "stack": "amorphous HfO₂ on amorphous InGa₃Zn₂O₈", "series": ["the reactions of one O vacancy (at O210, a vacancy of O) in a stack of amorphous HfO₂ on amorphous InGa₃Zn₂O₈, by the reagent", "the step the O vacancy + H₂ → 2 H on its cations, at the O vacancy of amorphous HfO₂ in a stack of amorphous HfO₂ on amorphous InGa₃Zn₂O₈, by its depth at interface 1, amorphous InGa₃Zn₂O₈ under amorphous HfO₂", "the O vacancy + H₂ → 2 H on its cations, at the vacancy that O210 leaves in a stack of amorphous HfO₂ on amorphous InGa₃Zn₂O₈, and in stacks made from the same glass, by the channel's share of In among In and Ga"], "model": "The clean cell has 260 atoms and is 11.0 × 11.0 Å in the plane. It repeats 14 Å of amorphous InGa₃Zn₂O₈ and 12 Å of amorphous HfO₂, with no vacuum. The periodic stack has 14 Å of amorphous InGa₃Zn₂O₈ and 12 Å of amorphous HfO₂, with two abrupt interfaces and no hydrogen. Both glasses were melted and quenched together, with walls to keep their cations from mixing, on the learned potential NEP89, and then annealed on the learned potential PET-MAD, while a restraint kept the layers from polarising along the normal. This one was chosen from 8 that r²SCAN relaxed, by their energies, gaps, built-in fields and odd coordinations. It was quenched as InGaZnO₄, and Ga then replaced half of the In, evenly in depth and on the sites with fewer neighbours. r²SCAN aged it by keeping whichever of 601 local disturbances lowered it, and relaxed its atoms and its period at a fixed area. The glass rearranged on that replacement, with atoms moving by up to 2.3 Å, so a site may have other neighbours than in the InGaZnO₄ stack. It is one model of many possible local structures.", "method": "Plane-wave PAW DFT in our DFT code, with waves that fade out about a cutoff of 510 eV and end at 561, the one k-point (¼, ¼, ¼) and 0.01 eV of Gaussian smearing. A model of springs sketched routes for this step, with its possible partners and the sides from which they meet. PET-MAD and another learned potential followed those, and proposed 4 routes. The meta-GGA r²SCAN took a single point at each one's top, and relaxed the ends of each, with all atoms free in a fixed lattice. It ran a climbing-image nudged elastic band of five inner images on 2 of them, and the one with about the lowest top is given, with a preference for the named bonds and for low ends. The screened hybrid HSE06 then relaxed that route's ends and band again. The values in the double range-separated hybrid HISS are single points on HSE06's structures. The values in r²SCAN+rVV10 and the GGA RPBE are single points on r²SCAN's structures. The periodic images of each stage's fitted dipole are removed by this study's own model of layered dielectrics. Every functional's start, top and end were solved with a search for lower electronic states. This is one step at one site of one model, and another mechanism can be lower. The energies have no vibrations, tunnelling or temperature.", "known_errors": "Against 10 measured activation energies of H₂'s reaction with dangling bonds and of the H's loss, with zero-point terms, HSE06 was 0.35 eV off on average (16% of their size). That missed our marks, but beat predicting no change between like cases. The others' mean misses were: HISS 0.36 eV (17%), r²SCAN 0.39 eV (18%). At the Si and Ge of a channel, its barriers counted from H₂ in the gas were on average 0.33 eV too low (21%), and its energies to free an H atom 0.48 eV too high (18%). Some of the measured barriers count from H₂ dissolved in the oxide, which could move that first error by 0.1 eV (6%) either way. Those are all in Si, SiGe, SiC or SiO₂, and no other material's, passivant's or step's energy was checked. In 162 cases drawn at random, a wider search from another seed found a top over 0.1 eV lower in r²SCAN for 11, by up to 1.05 eV (65% of its barrier). In 124 cases, VASP's r²SCAN barrier on the same structures differed by 0.01 eV on average (0.9%). A site alone was relaxed once from the clean stack's structure, with no search for lower forms. ", "notes": ["In HSE06 and r²SCAN the start's H₂ is stretched, so it is bound to the site and not free.", "In HSE06 the program warned that an end may lie above its minimum, which would make the barrier from it too low.", "In HSE06 the path from the start has to climb at least 0.30 eV out of a well past the top, which is more than its barrier. So no rate is given that way.", "In HSE06 the path passes a well of at least 0.30 eV, so it is more than one step, and only one of its tops was climbed.", "In HSE06 the path dips at least 0.30 eV under its end on that side of the top, so the barrier from that dip is higher.", "In r²SCAN another route's start, with the reactants placed otherwise, lies 1.06 eV under this one's, so the barrier from there is that much higher."], "conventions": "The reaction energy is the end's less the start's. Each is this route's own local minimum, with the reactants or the products side by side, and their lowest form can lie well under it. Atoms keep their numbers in the clean stack, but for added ones and the site's own H, which follow those, and z runs across the layers. Each near atom is given in one periodic image, so a bond may cross the cell's edge. An IAO charge is an atom's charge in our DFT code's intrinsic atomic orbitals.", "bonds_in_HSE06": {"broken": ["Zn55–O182", "Zn60–O109", "Hf159–O214", "H261–H262"], "formed": ["Zn55–H261", "Zn60–O213", "O64–Hf173", "Hf173–O214", "Hf174–H262", "Hf178–O242"]}, "barrier_eV": {"HSE06": 0.1, "HISS": 0.15, "r²SCAN": 0.05, "r²SCAN+rVV10": 0.05, "RPBE": 0.05}, "reverse_barrier_eV": {"HSE06": 1.59, "HISS": 1.79, "r²SCAN": 1.55, "r²SCAN+rVV10": 1.55, "RPBE": 1.32}, "reaction_energy_eV": {"HSE06": -1.49, "HISS": -1.64, "r²SCAN": -1.5, "r²SCAN+rVV10": -1.5, "RPBE": -1.27}, "eV over the neutral site alone and H₂ in the gas": {"start": {"HSE06": 0.09, "HISS": 0.02, "r²SCAN": 0.01, "r²SCAN+rVV10": -0.11, "RPBE": 0.49}, "top": {"HSE06": 0.19, "HISS": 0.18, "r²SCAN": 0.06, "r²SCAN+rVV10": -0.06, "RPBE": 0.55}, "end": {"HSE06": -1.4, "HISS": -1.61, "r²SCAN": -1.5, "r²SCAN+rVV10": -1.61, "RPBE": -0.78}}, "agreement_of_the_functionals": {"spread_of_the_barrier": "0.10 eV, or 100% of HSE06's barrier", "all_give_the_reaction_energy_one_sign": true}, "paths": {"HSE06": {"distance_along_it_angstrom": [0.0, 0.88, 2.1, 4.68, 6.23, 8.1, 10.19], "uncorrected_energy_eV": [0.0, 0.1, -1.04, -1.67, -1.55, -1.77, -1.47], "lengths_angstrom": {"Zn55–O182": [2.15, 2.17, 2.24, 3.04, 2.98, 3.22, 3.4], "Zn55–H261": [3.01, 2.99, 2.98, 1.87, 1.85, 1.75, 1.74], "Zn60–O109": [2.0, 2.03, 2.08, 2.82, 2.84, 2.82, 2.44], "Zn60–O213": [2.86, 2.75, 2.53, 2.06, 2.08, 2.05, 2.18], "O64–Hf173": [2.94, 2.88, 2.72, 2.12, 2.84, 2.1, 2.21], "Hf159–O214": [2.6, 2.59, 2.59, 2.54, 2.43, 2.89, 3.06], "Hf161–H261": [2.21, 2.01, 1.9, 1.93, 1.93, 1.93, 1.97], "Hf173–O214": [3.55, 3.52, 3.43, 2.9, 3.44, 2.31, 2.19], "Hf173–H261": [3.66, 3.27, 3.57, 3.6, 3.48, 3.75, 3.85], "Hf174–H262": [3.12, 2.57, 1.97, 2.1, 2.09, 2.11, 1.96], "Hf178–O242": [3.05, 3.03, 3.0, 2.1, 2.08, 2.1, 2.5], "H261–H262": [0.79, 0.97, 2.31, 2.43, 2.15, 2.44, 2.35]}}, "r²SCAN": {"distance_along_it_angstrom": [0.0, 0.78, 1.56, 2.32, 3.12, 3.83, 4.54], "uncorrected_energy_eV": [0.0, 0.05, -0.74, -1.11, -1.19, -1.36, -1.48], "lengths_angstrom": {"Zn55–O182": [2.14, 2.16, 2.2, 2.25, 2.87, 3.27, 3.39], "Zn55–H261": [3.01, 2.99, 2.98, 2.99, 2.13, 1.73, 1.71], "Zn60–O109": [2.01, 2.04, 2.05, 2.13, 2.17, 2.21, 2.42], "Zn60–O213": [2.81, 2.72, 2.64, 2.35, 2.37, 2.44, 2.19], "O64–Hf173": [2.94, 2.9, 2.88, 2.57, 2.4, 2.29, 2.21], "Hf159–O214": [2.61, 2.6, 2.6, 2.58, 2.6, 2.81, 3.05], "Hf161–H261": [2.19, 2.02, 1.9, 1.9, 1.96, 1.99, 1.97], "Hf173–O214": [3.55, 3.53, 3.5, 3.37, 3.19, 2.74, 2.21], "Hf173–H261": [3.64, 3.29, 3.42, 3.65, 3.51, 3.57, 3.82], "Hf174–H262": [3.09, 2.61, 2.09, 1.97, 1.97, 1.99, 1.96], "Hf178–O242": [3.06, 3.01, 3.01, 2.96, 2.77, 2.55, 2.47], "H261–H262": [0.79, 0.95, 1.82, 2.43, 2.44, 2.44, 2.35]}}}, "hydrogen's_vibrations_in_r²SCAN": {"moving_atoms_with_all_others_held": ["H261", "H262"], "harmonic_modes_per_cm": {"start": [362, 417, 778, 788, 1274, 3491], "top": ["389i", 555, 977, 1122, 1536, 1791], "end": [642, 786, 848, 1047, 1512, 1540], "H₂ in the gas": [4437]}, "zero_point_energy_to_add_eV": {"barrier": {"H": -0.07, "D": -0.05}, "top_over_H₂_in_the_gas": {"H": 0.1, "D": 0.07}, "reverse_barrier": {"H": -0.024, "D": -0.017}, "reaction_energy": {"H": -0.046, "D": -0.032}}}, "rates": {"about": "Estimates as (kT/h) exp(−barrier/kT), with any zero-point term above, and with no entropy or tunnelling. They are for atoms that already lie as at that end, so the supply of a reactant isn't in them. A barrier under 0.15 eV has none, nor has a path with no top between its ends, or an end that is held or that lies over a dip. The isotope ratio is from the harmonic partition functions of the modes above. An error of 0.1 eV is a factor of 18 at 125 °C, and of 6 at 400 °C.", "reverse at 125 °C": {"log10_per_second": {"r²SCAN": -6.4, "r²SCAN+rVV10": -6.4, "RPBE": -3.5}, "spread_in_decades": 2.9, "rate_over_that_with_D_for_every_moving_H": 1.4}, "reverse at 400 °C": {"log10_per_second": {"r²SCAN": 1.7, "r²SCAN+rVV10": 1.7, "RPBE": 3.4}, "spread_in_decades": 1.7, "rate_over_that_with_D_for_every_moving_H": 1.4}}, "electrons_in_HSE06": {"gap of amorphous InGa₃Zn₂O₈, eV": 2.86, "start": {"iao_charges": {"H261": 0.03, "H262": 0.01, "Hf174": 1.3, "Hf173": 1.25, "Hf161": 1.39}, "localised orbitals over the valence edge of amorphous InGa₃Zn₂O₈": [{"eV": 3.1, "spin": "both", "filling": 1.0, "largest_shares": {"Hf174": 0.24, "Hf173": 0.22, "H262": 0.13, "Hf161": 0.1}}, {"eV": 6.0, "spin": "both", "filling": 0.0, "largest_shares": {"Hf174": 0.16, "Hf161": 0.13, "Hf173": 0.1, "O137": 0.04}}]}, "top": {"iao_charges": {"H261": -0.14, "H262": -0.05, "Hf174": 1.38, "Hf173": 1.35, "Hf161": 1.36}, "localised orbitals over the valence edge of amorphous InGa₃Zn₂O₈": [{"eV": 2.76, "spin": "both", "filling": 1.0, "largest_shares": {"H262": 0.23, "H261": 0.18, "Hf174": 0.14, "Hf173": 0.12}}, {"eV": 5.89, "spin": "both", "filling": 0.0, "largest_shares": {"Hf174": 0.16, "Hf173": 0.13, "Hf161": 0.12, "H262": 0.06}}]}, "end": {"iao_charges": {"H261": -0.42, "H262": -0.33, "Hf174": 1.51, "Hf173": 1.54, "Hf161": 1.45}, "localised orbitals over the valence edge of amorphous InGa₃Zn₂O₈": [{"eV": 0.85, "spin": "both", "filling": 1.0, "largest_shares": {"H261": 0.3, "O76": 0.19, "Zn55": 0.08, "O229": 0.06}}, {"eV": 6.06, "spin": "both", "filling": 0.0, "largest_shares": {"Hf173": 0.2, "Hf160": 0.12, "O214": 0.04, "H262": 0.03}}]}}, "ends_in_HSE06": {"start": [{"atom": "H261", "bonds_angstrom": {"H262": 0.789}}, {"atom": "H262", "bonds_angstrom": {"H261": 0.789, "Hf161": 2.142}, "bond_angles_degrees": [84.4]}, {"atom": "Hf174", "bonds_angstrom": {"O117": 1.981, "O201": 1.993, "O130": 2.018, "O257": 2.12, "Hf173": 3.285}}, {"atom": "Hf173", "bonds_angstrom": {"O139": 2.013, "O136": 2.026, "O229": 2.161, "O89": 2.212, "O243": 2.27, "Hf174": 3.285}}, {"atom": "Hf161", "bonds_angstrom": {"O72": 1.985, "O137": 2.093, "O229": 2.098, "H262": 2.142, "O114": 2.264, "O213": 2.266}}], "end": [{"atom": "H261", "bonds_angstrom": {"Zn55": 1.738, "Hf161": 1.967}, "bond_angles_degrees": [123.6]}, {"atom": "H262", "bonds_angstrom": {"Hf174": 1.96, "Hf161": 2.155}, "bond_angles_degrees": [122.3]}, {"atom": "Hf174", "bonds_angstrom": {"O117": 1.946, "H262": 1.96, "O201": 1.996, "O130": 2.014, "O257": 2.098}}, {"atom": "Hf173", "bonds_angstrom": {"O136": 1.996, "O139": 2.085, "O214": 2.193, "O64": 2.205, "O89": 2.263, "O243": 2.27, "O229": 2.39}}, {"atom": "Hf161", "bonds_angstrom": {"H261": 1.967, "O72": 2.012, "O229": 2.069, "O137": 2.085, "H262": 2.155, "O114": 2.323, "O213": 2.443}}]}, "near_atoms_in_HSE06_angstrom": {"start": {"H262": [0.0, -0.28, -0.63], "H261": [0.22, -0.73, -1.24], "Hf161": [1.9, -0.86, 0.18], "O257": [0.62, 2.19, -0.87], "O229": [0.57, -1.97, 1.36], "Hf173": [-0.93, -0.68, 2.24], "Hf174": [0.17, 2.24, 1.2], "O63": [-2.66, -0.74, -0.98], "O89": [-2.46, 0.78, 1.6], "Zn55": [-2.04, -2.49, -0.29], "O114": [2.89, 0.4, -1.42], "O137": [2.94, 0.46, 1.43], "O104": [-0.76, -1.03, -3.2], "O136": [-2.25, -2.07, 1.59], "In28": [-2.25, 0.3, -2.73], "O213": [2.27, -2.04, -1.72], "Ga11": [-0.79, 3.28, -1.33], "O130": [-1.23, 3.52, 0.5], "O139": [0.4, -0.48, 3.73], "O201": [-0.14, 2.25, 3.17], "O76": [-1.0, -3.36, -1.55], "O72": [3.39, -2.0, 0.82], "Ga33": [2.81, -0.76, -2.91], "O117": [1.76, 3.32, 1.7], "Ga19": [-0.66, -2.85, -3.28], "O243": [-2.04, 0.2, 4.01], "Hf178": [3.58, 2.4, 1.9], "Hf170": [4.42, -0.85, 2.2], "O64": [-0.59, -3.0, 4.02], "O182": [-3.4, -4.09, 0.14], "Zn60": [4.83, -2.29, -0.46], "O242": [-5.08, 0.45, 1.88], "O109": [-5.02, -1.93, 1.14], "O214": [-3.37, -2.59, 3.97], "Hf159": [-1.85, -4.62, 4.53]}, "top, those over 0.1 Å from the start": {"H262": [0.0, 0.0, 0.0], "H261": [0.16, -0.51, -0.81]}, "end, those over 0.1 Å from the start": {"H262": [0.16, 0.35, 1.07], "H261": [0.12, -0.95, -0.88], "Hf161": [1.74, -0.87, 0.24], "O229": [0.53, -2.02, 1.46], "Hf173": [-1.35, -1.16, 2.67], "Hf174": [0.32, 2.3, 1.22], "O63": [-2.71, -0.64, -1.01], "O89": [-2.72, 0.4, 1.77], "Zn55": [-1.28, -1.9, -0.48], "O137": [2.73, 0.49, 1.47], "O104": [-0.86, -1.11, -3.27], "O136": [-2.2, -2.27, 1.24], "O213": [2.53, -2.14, -1.69], "O139": [0.29, -0.5, 3.77], "O76": [-1.13, -3.44, -1.59], "O117": [1.86, 3.39, 1.7], "O243": [-2.1, 0.36, 4.18], "Hf178": [3.71, 2.34, 1.92], "Hf170": [4.3, -0.82, 2.18], "O64": [-0.71, -2.95, 3.78], "O182": [-3.61, -4.26, 0.25], "Zn60": [4.46, -2.24, -0.69], "O242": [-5.44, 0.67, 1.76], "O109": [-5.04, -1.77, 1.18], "O214": [-3.11, -2.06, 3.61]}}, "other_routes_in_r²SCAN": ["Its top lies 0.37 eV over the given one's."], "run_times": ["r²SCAN relaxation in our DFT code (260 atoms): 227 s on 16 vCPUs (AMD EPYC).", "r²SCAN single point with a search for lower states in our DFT code, 5 runs (259 to 261 atoms): 201 to 667 s each on 32 vCPUs (AMD EPYC, Intel Xeon).", "sketches of the reaction's routes from a model of springs: 6 s on 2 vCPUs (AMD EPYC).", "searches for saddles and their ends with a learned potential, and not DFT (261 atoms): 41 s on one shared H100.", "r²SCAN single point in our DFT code, 4 runs (261 atoms): 90 to 147 s each on 16 vCPUs (AMD EPYC).", "r²SCAN relaxation of a reaction's end in our DFT code, 9 runs (259 to 261 atoms): 173 to 399 s each on 16 vCPUs (AMD EPYC).", "search of the reaction's routes with the learned potential PET-MAD (261 atoms): 1,247 s on 16 vCPUs (AMD EPYC).", "r²SCAN elastic band in our DFT code, 2 runs (261 atoms): 1,005 to 3,129 s each on 32 vCPUs (AMD EPYC).", "HSE06 relaxation in our DFT code (260 atoms): 405 s on 32 vCPUs (AMD EPYC).", "HSE06 single point with a search for lower states in our DFT code (260 atoms): 1,134 s on 32 vCPUs (AMD EPYC).", "HSE06 relaxation of a reaction's end in our DFT code, 2 runs (259 to 261 atoms): 25 to 27 s each on one H200.", "HSE06 relaxation of a reaction's end in our DFT code (261 atoms): 29 s on one H100.", "HSE06 elastic band in our DFT code (261 atoms): 198 s on one H200.", "HSE06 single point with a search for lower states in our DFT code, 2 runs (261 atoms): 62 to 75 s each on one H100.", "HSE06 single point with a search for lower states in our DFT code, 2 runs (259 to 261 atoms): 69 to 71 s each on one H200.", "HISS single point with a search for lower states in our DFT code, 4 runs (259 to 261 atoms): 89 to 112 s each on one H200.", "HISS single point with a search for lower states in our DFT code (260 atoms): 1,857 s on 32 vCPUs (Intel Xeon).", "RPBE single point with a search for lower states in our DFT code, 5 runs (259 to 261 atoms): 88 to 347 s each on 32 vCPUs (AMD EPYC, Intel Xeon).", "r²SCAN+rVV10 single point with a search for lower states in our DFT code, 5 runs (259 to 261 atoms): 108 to 477 s each on 32 vCPUs (AMD EPYC, Intel Xeon).", "r²SCAN displacements of hydrogen in our DFT code, 3 runs (261 atoms): 660 to 1,349 s each on 16 vCPUs (AMD EPYC, Intel Xeon)."]}